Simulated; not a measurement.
{"formula": "Ti2RuPt", "space_group": "Cmcm", "property": "Bader charges", "method": {"name": "r²SCAN, with Bader's analysis of the density", "program": "our DFT code", "known_error": "In our tests on over 100 crystals, our DFT code's and VASP's mean charges of an element differed by 0.01 e in the median, and by about 0.3 e at most, in perchlorates, where our DFT code's match a calculation with all the electrons."}, "notes": ["A Bader charge is not an oxidation state: in a salt it's usually smaller, and in an alloy it also counts how the atoms share the space.", "Our own script averages the atoms' charges, and gives any maximum of the density on a bond between two like atoms of a non-metal or metalloid to those atoms.", "Electrons between the atoms, as in an electride, count as an atom's unless the density has a maximum there.", "The values leave out spin–orbit coupling."], "values": {"mean_charges_e": {"Ti": 1.5, "Ru": -1.11, "Pt": -1.89}, "mean_basin_volumes_Å3": {"Ti": 9.3, "Ru": 19.1, "Pt": 22.6}}, "structure": {"cell": {"a": 5.924, "b": 9.222, "c": 4.419}, "sites": [["Ti", "8g", 0.241, 0.1115, 0.25], ["Ru", "4c", 0, 0.3792, 0.25], ["Pt", "4c", 0, 0.8394, 0.25]], "relaxed_in": "r²SCAN", "starting_structure": "a calculated one from the Alexandria database"}, "ground_state": {"method": "r²SCAN", "program": "our DFT code", "energy_above_hull_meV_per_atom": 65, "magnetic_order": "none"}, "run_times": {"this_property": ["Our DFT code, r²SCAN single point with Bader charges (8 atoms, 756 k-points): 26 s on 4 vCPUs (Intel Xeon)."]}}